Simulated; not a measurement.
{"formula": "MgCdSi2As4", "space_group": "I-4", "property": "point defect", "of": {"defect": "In on Cd's site"}, "method": {"name": "HSE06 supercell at one k-point, with the atoms held where r²SCAN left them after a search in PBEsol, and corrected for its size", "program": "VASP 6.6.1, with our DFT code for the band gap and the permittivities, and pydefect 0.10.1 for the correction"}, "notes": ["Charges from +1 to −1 were calculated, in a supercell of 48 atoms whose images lie 10.8 Å apart. There, at one mean-value k-point, away from Γ, VASP relaxed twelve defect structures with PBEsol, and then, with r²SCAN, the best at each charge that the defect held. A relaxation stops, often at its first step in the second functional, once it is predicted to gain under 4 meV more in the first or 8 meV in the second, and that gain is counted. One that runs out of steps may have up to 50 meV left. The size correction (after Kumagai and Oba) uses a static permittivity of 12.0 to 12.3 by axis.", "Only the nearest neighbours are listed, so longer bonds may be left out.", "A shallow level's depth isn't the hybrid's own, since the model takes its mass and permittivity from the study in r²SCAN.", "The remaining notes are on the crystal's structure and ground state.", "The gap in r²SCAN is typically 20 to 30% too narrow, by our tests."], "structure": {"cell": {"a": 5.913, "c": 10.823}, "sites": [["Mg", "2a", 0, 0, 0], ["Cd", "2c", 0, 0.5, 0.25], ["Si", "2b", 0, 0, 0.5], ["Si", "2d", 0, 0.5, 0.75], ["As", "8g", 0.2114, 0.2535, 0.6229]], "relaxed_in": "r²SCAN", "starting_structure": "a calculated one from the Open Quantum Materials Database"}, "values": {"host_band_gap_eV": 1.88, "stable_charges": [1, 0], "transition_levels": [{"charges": "+1/0", "above_valence_band_eV": 1.86, "below_conduction_band_eV": 0.03, "kind": "shallow donor"}]}, "ground_state": {"method": "r²SCAN", "program": "our DFT code", "energy_above_hull_meV_per_atom": 0, "magnetic_order": "none"}, "notes_on_the_results": {"notes": ["VASP then ran HSE06 on three of the defect's structures and on the perfect cell, with the atoms held. Those are the states that were stable in r²SCAN or might become so, and the hybrid hasn't tested any other charge. The valence-band top is the perfect cell's highest level, moved by r²SCAN's step from its k-point to the true top, and the gap of 1.9 eV is HSE06's by our DFT code.", "As the Fermi level rises through the gap, the defect's charge goes from +1 to 0. (+1/0) is shallow: no deeper state of its electron was found, and a hydrogen-like model with a calculated band mass of 0.28 free-electron masses binds it by roughly 0.026 eV. No negative state was found to be stable in the gap (though the crossing (+1/−1) lies only 0.12 eV inside the conduction band).", "Counting from the valence-band top, the study from r²SCAN's energies, in the same gap, has (+1/0) shallow, about 0.026 eV from the conduction-band bottom by a hydrogen-like model.", "At a charge of +1, it has 4 As at 2.66 Å, where Cd had 4 As at 2.66 Å."], "on_the_method": {"known_error": "Twenty donors' levels were 0.13 eV from measured ones on average, but the eight deeper than 0.1 eV were 0.3 off and the worst 1.2."}}, "run_times": {"this_property": ["Our DFT code, r²SCAN single point (8 atoms, 4×4×4 k-mesh): 8 s on 4 vCPUs (Intel Xeon 6975P-C).", "Our DFT code, HSE06 single point with band energies (8 atoms, 4×4×4 k-mesh, bands at 4 k-points): 51 s on 16 vCPUs (Intel Xeon).", "Our DFT code, r²SCAN single point with band energies (8 atoms, 5×5×5 k-mesh, bands at 4 k-points): 10 s on 4 vCPUs (Intel Xeon Platinum 8259CL).", "Our DFT code, r²SCAN DFPT Γ-point phonons, permittivity and Born charges with their ground state (8 atoms, 75 k-points, 7×7×7 k-mesh for the density and further k-points of its own for the field's response): 2.8 min on 4 vCPUs (Intel Xeon 6975P-C).", "pydefect, finite-size charge corrections, 13 runs: 2 to 3 s each on 4 vCPUs (AMD EPYC), summing to 29 s.", "Its runs, timed or not, include those on the perfect crystal, and the semilocal search for the defect's structures."]}}